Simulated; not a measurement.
{"formula": "K4MnO4", "space_group": "P-1", "property": "band gap", "method": {"name": "HSE06, without phonons or spin–orbit coupling", "program": "dft", "known_error": "In our tests on 44 magnetic insulators of 3d metals, HSE06 missed the measured gap, mostly an edge of absorption, by 0.7 eV on average, and was usually too wide."}, "notes": ["The least direct gap is taken within one spin.", "Coordinates of k are in the reciprocal axes of the conventional cell.", "The remaining notes are on the crystal's structure and ground state.", "r²SCAN+U can choose the wrong magnetic order, or give one to a crystal that really has none."], "caution": "The crystal's structure or ground state is in some doubt; see the notes after the results.", "values": {"band_gap_eV": 2.43, "gap_type": "indirect", "valence_top_at": "zone-boundary point k = (0, 0, 0.5)", "conduction_bottom_at": "zone-boundary point k = (0.5, 0, 0.5)", "least_direct_gap_eV": 2.49, "least_direct_gap_at": "zone-boundary point k = (0.5, 0, 0.5)", "sizes_of_the_largest_moments_within_atomic_spheres_μB": {"Mn": 2.4}}, "structure": {"cell": {"a": 6.235, "b": 6.423, "c": 9.388, "alpha": 78.28, "beta": 71.43, "gamma": 67.14}, "sites": [["K", "2i", 0.0091, 0.2797, 0.4386], ["K", "2i", 0.0839, 0.7552, 0.156], ["K", "2i", 0.2675, 0.2466, 0.0353], ["K", "2i", 0.4666, 0.2204, 0.6241], ["Mn", "2i", 0.3435, 0.7326, 0.7515], ["O", "2i", 0.1755, 0.5432, 0.8069], ["O", "2i", 0.1999, 0.96, 0.6304], ["O", "2i", 0.3282, 0.9029, 0.8883], ["O", "2i", 0.3673, 0.4561, 0.3434]], "relaxed_in": "r²SCAN+U (U = 1.7 eV on Mn)", "starting_structure": "a calculated one from the Materials Project"}, "ground_state": {"method": "r²SCAN+U", "program": "dft", "energy_above_hull_meV_per_atom": 0, "band_gap_eV": 1.09, "magnetic_order": "ferromagnetic", "kind_of_order_is_decided_in_this_method": false}, "notes_on_the_results": {"notes": ["Both edges belong to the majority spin.", "The remaining notes are on the crystal's structure and ground state.", "The magnetic order is undecided, since the lowest states are too close to rank with confidence.", "The gap depends on the order: in r²SCAN+U and on the same k-points, another state, with opposed spins and no net moment, has a gap that is 0.14 eV wider."]}, "run_times": {"this_property": ["HSE06 single point with band energies (18 atoms, 24 k-points, bands at 6 k-points, spin-polarised): 58 s on 16 vCPUs (Intel Xeon)."]}}